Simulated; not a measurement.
{"formula": "CsVCl14", "space_group": "C2", "property": "relaxed structure and formation energy", "method": {"name": "r²SCAN+rVV10", "program": "dft", "known_error": "On layered crystals in our tests, it missed measured formation enthalpies by 0.08 eV per atom and volumes by 1.9% on average. Its competing phases and elements may have used any of our builds. Put on one zero, their energies agreed within 0.13 meV per atom in nine of ten, but about one magnetic run in fifty ended in another state."}, "notes": ["A learned potential took the relaxation's first steps, and DFT finished it. No distortion of lower symmetry was looked for, except any that an order of spins or orbitals brings, so the crystal may be unstable against one.", "The hull is built from a list of measured and predicted phases of these elements, in the same method. Most of those were relaxed by a learned potential and then loosely by DFT, which in a few left the potential's cell as it was.", "In our tests the cohesive energies of 22 transition metals missed by 0.4 eV per atom on average, and a compound carries its elements' errors in proportion.", "A label such as Cl1 counts that element's sites, in the structure's order.", "The formation energy is relative to bcc Cs, bcc V and Cl₂ molecules.", "DFT overbinds the Cl₃⁻ ion. In our test of the free ion, Cl⁻ and Cl₂ bind by 1.07 eV in CCSD(T), but by 1.50 in r²SCAN and 1.29 in HSE06. So a crystal that holds it can seem more stable than it is, by about that difference for each ion. In our tests on three salts of Br₃⁻ and I₃⁻, which are measured from the solid halogens, r²SCAN and HSE06 differed by under 0.1 eV, against 0.6 to 0.7 for those of F₃⁻.", "Its gap is called direct or indirect in the zone of the magnetic cell, which is twice as large as the crystal's primitive cell and folds its bands.", "Without a U, the gap in r²SCAN+rVV10 of a compound with moments on an open d shell can be several times too narrow.", "r²SCAN+rVV10 can choose the wrong magnetic order, or give one to a crystal that really has none."], "caution": "Some of these results are doubtful; see the notes after them.", "values": {"formation_energy_eV_per_atom": -0.792, "energy_above_hull_meV_per_atom": 115, "cohesive_energy_eV_per_atom": 2.3, "band_gap_eV": 0.62, "gap_is_direct": true, "least_direct_gap_eV": 0.62, "density_g_per_cm3": 2.35, "volume_Å3_per_atom": 30.0, "magnetic_order": "antiferromagnetic", "kind_of_order_is_decided_in_this_method": false, "net_moment_μB_per_formula_unit": 0.0, "dimensions_of_bonding": 2, "is_polar": true, "nearest_neighbours_Å": {"Cl–Cl": 2.0, "V–Cl": 2.18, "Cs–Cl": 3.35}, "neighbours": {"Cs": "12 Cl (2 at 3.35 and 10 at 3.83 to 4.04 Å, the nearest two 155° apart) [4 more Cl at 4.66 to 4.79 Å]", "V": "6 Cl (4 at 2.18 and 2 at 2.59 Å) [VCl₆ octahedron, uneven bonds, angles 79 to 100°]", "Cl1": "2 Cl at 2.28 Å (173° apart)", "Cl2": "2 Cl at 2.84 Å (149° apart) and 2 Cs at 3.35 Å", "Cl3 and Cl4": "1 Cl at 2.00 Å and 1 Cs at 3.95 to 3.97 Å", "Cl5 and Cl7": "1 V at 2.18 Å and 1 Cs at 3.83 to 4.04 Å", "Cl6": "1 Cl at 2.28 Å, 1 V at 2.59 Å (Cl–Cl–V 106°) and 1 Cs at 3.88 Å", "Cl8": "1 Cl at 2.00 Å"}, "lowest_mixture_of_other_formulas": [{"formula": "Cl2", "space_group": "Cmce", "share_of_atoms": 0.531, "formation_energy_eV_per_atom": -0.207, "structure_is_from": "the Materials Project"}, {"formula": "Cs2VCl6", "space_group": "Fm-3m", "share_of_atoms": 0.281, "formation_energy_eV_per_atom": -1.984, "structure_is_from": "the Materials Project"}, {"formula": "VCl5", "space_group": "P-1", "share_of_atoms": 0.188, "formation_energy_eV_per_atom": -1.276, "structure_is_from": "the Materials Project"}], "energy_above_that_mixture_meV_per_atom": 115}, "structure": {"cell": {"a": 10.169, "b": 16.674, "c": 6.531, "beta": 119.9}, "sites": [["Cs", "2a", 0, 0, 0], ["V", "2a", 0, 0.4777, 0], ["Cl", "2b", 0, 0.6034, 0.5], ["Cl", "2b", 0, 0.9559, 0.5], ["Cl", "4c", 0.085, 0.1724, 0.6675], ["Cl", "4c", 0.0716, 0.7792, 0.2612], ["Cl", "4c", 0.1101, 0.3939, 0.8778], ["Cl", "4c", 0.1248, 0.5954, 0.9015], ["Cl", "4c", 0.1953, 0.5015, 0.3463], ["Cl", "4c", 0.2528, 0.2863, 0.4105]], "relaxed_in": "r²SCAN+rVV10", "before_relaxation": {"source": "a calculated one from the Alexandria database", "space_group": "C2", "cell": {"a": 10.323, "b": 20.044, "c": 6.822, "beta": 116.45}, "sites": [["Cs", "2a", 0, 0, 0], ["V", "2a", 0, 0.5102, 0], ["Cl", "2b", 0, 0.6114, 0.5], ["Cl", "2b", 0, 0.9851, 0.5], ["Cl", "4c", 0.07, 0.1902, 0.6584], ["Cl", "4c", 0.076, 0.8104, 0.2603], ["Cl", "4c", 0.0919, 0.4389, 0.8531], ["Cl", "4c", 0.1101, 0.6074, 0.875], ["Cl", "4c", 0.1963, 0.5317, 0.2996], ["Cl", "4c", 0.2408, 0.3316, 0.4739]]}}, "notes_on_the_results": {"notes": ["The lowest orders that were compared lie within 1 meV per magnetic atom of each other, so in this method the crystal would order only below about 10 K, if at all, unless other pairs of spins couple more strongly.", "The crystal's relaxation moved far from the starting structure.", "The strongest bonds, judged by their lengths, form layers, and the shortest contact between those is Cl–Cl at 3.49 Å.", "Another structure of this formula, one from Alexandria in space group C2 too, lies 1 meV per atom above the crystal, which counts as a tie, and its volume is about 6% larger.", "The magnetic order is undecided, since the lowest states are too close to rank with confidence.", "The gap depends on the order: in r²SCAN+rVV10 and on the same k-points, another state, with no net moment, has a gap that is 0.19 eV narrower."]}, "run_times": {"relaxation_and_ground_state": ["The learned potential PET-OMat, first guess at the structure, which DFT may not use (16 atoms): 9 s on 4 vCPUs (AMD EPYC).", "r²SCAN+rVV10 single point, 19 runs (spin-polarised): from 14 s (16 atoms, 24 k-points, light settings) to 59 s (16 atoms, 96 k-points) on 16 vCPUs (Intel Xeon), summing to 8.9 min.", "r²SCAN+rVV10 single point (16 atoms, 24 k-points, light settings): 16 s on 4 vCPUs (Intel Xeon).", "r²SCAN+rVV10 relaxation, 9 runs: from 27 s (16 atoms, 45 k-points, spin-polarised, 2 steps) to 2.6 min (16 atoms, 45 k-points, spin-polarised, 13 steps) on 16 vCPUs (Intel Xeon), summing to 10 min.", "r²SCAN+rVV10 single point with band energies, 2 runs (32 atoms, 48 k-points, spin-polarised): 1.9 min (bands at 21 k-points) and 2.1 min (bands at 76 k-points) on 16 vCPUs.", "Together these used 6.2 vCPU-hours."]}}